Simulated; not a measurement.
{"formula": "NbFe2Ni9", "space_group": "P4/mmm", "property": "magnetocrystalline anisotropy and orbital moments", "method": {"name": "r²SCAN with spin–orbit coupling, in the projected form, by second variation, summed by tetrahedra", "program": "dft", "known_error": "On 20 ferromagnetic metals in our tests, given their measured structures and orders, it had the measured easy direction for 16 and the anisotropy constant within a factor of two for 10, but another order can reverse its sign. r²SCAN has no unique form for spins that can tilt. On 60 random magnets with small cells, in the DFT code but with smearing, older PAW data and coarser k-meshes, the spin–orbit part in its multicollinear form, which we trust less, differed from the projected form's by a median of 21%, and had the other sign for 6. In the projected form, second variation came within 10% of self-consistent runs for 56 of the 58 of those that had both."}, "notes": ["These values belong to the calculated collinear order, which may well not be the real one, and another order would have others.", "The anisotropy is for 0 K, and includes the dipolar energy. We haven't tested the orbital moments against measurements.", "The remaining notes are on the crystal's structure and ground state.", "r²SCAN puts the magnetic metals Cr, Fe and Co too low in energy beside many of their compounds, so one that has been made can seem unstable, most of all where that element is among its competing phases.", "r²SCAN can give a metal moments that are too large, or that the real one lacks, and can choose the wrong order."], "caution": "The crystal's structure or ground state is in some doubt; see the notes after the results.", "structure": {"cell": {"a": 3.565, "c": 10.636}, "sites": [["Nb", "1a", 0, 0, 0], ["Fe", "2g", 0, 0, 0.3397], ["Ni", "1c", 0.5, 0.5, 0], ["Ni", "2e", 0, 0.5, 0.5], ["Ni", "2h", 0.5, 0.5, 0.3365], ["Ni", "4i", 0, 0.5, 0.1733]], "relaxed_in": "r²SCAN", "starting_structure": "a calculated one from the Alexandria database"}, "values": {"anisotropy_constant_MJ_per_m3": -0.49, "anisotropy_energy_meV_per_magnetic_atom": -0.069, "easy_plane_at_right_angles_to": "c", "direction_is_clear_of_the_k_point_error": true, "orbital_moments_μB": {"spins along c": {"Fe": 0.055, "Ni2": 0.045, "Ni3": 0.041, "Ni4": 0.025}, "spins along a": {"Fe": 0.054, "Ni2": 0.044, "Ni3": 0.043, "Ni4": 0.023}}}, "ground_state": {"method": "r²SCAN", "program": "dft", "energy_above_hull_meV_per_atom": 29, "magnetic_order": "antiferromagnetic", "kind_of_order_is_decided_in_this_method": false}, "notes_on_the_results": {"notes": ["In the calculated order, spins are parallel out to 7.13 Å, and opposed in all of the Ni3–Ni3 pairs at 7.16 Å and in all of the Fe–Fe pairs at 7.23 Å. That leaves out the Ni atoms with smaller moments. An element's sites are numbered as they come in the structure. The real crystal's pattern can be another.", "Spin–orbit coupling is added to the collinear state by second variation. In r²SCAN the spin moments within atomic spheres are Fe ±3.27, Ni2 ±0.78, Ni3 ±0.70, Ni4 ±0.43 μB. The magnetic atoms are taken to be those of Fe, Ni2 and Ni3.", "The spins lie in the plane at right angles to c. Along c they cost 0.069 meV per magnetic atom more, so K = −0.49 MJ/m³.", "In meV per magnetic atom, the energy along a less that along c is made of −0.004 from spin–orbit coupling in second variation with smearing, −0.001 from removing the smearing and −0.064 from the dipolar fields between the atoms (without a sample's shape). Half the change in each element's spin–orbit energy is Nb −0.007, Fe +0.000, Ni +0.001. That splits what two elements cause together equally between them, and would add up to the first part if second order were exact.", "Orbital moments are means over a site's atoms, projected on orthogonalised (Löwdin) atomic orbitals, in second variation, and positive where parallel to the atom's spin.", "The dipolar part is summed over the spin density of the run without spin–orbit coupling. It leaves out each atom's field on itself, taking an atom to be all the points that lie nearest to it.", "In its projected form, r²SCAN sees the spin density only along the direction that is being tested, so a tilt of the spins away from that direction has no exchange field.", "The finest k-mesh has 1,296 points. The directions' energies are summed on it by tetrahedra, which have no smearing but converge more slowly with the k-mesh. The density, the spin and orbital moments and the elements' shares have a Gaussian smearing of 0.1 eV. The PAW data and the cutoff, of 561 eV, are the defaults of the DFT code.", "The remaining notes are on the crystal's structure and ground state.", "The magnetic order is undecided, since the lowest states are too close to rank with confidence."]}, "run_times": {"this_property": ["r²SCAN single point (24 atoms, 162 k-points, spin-polarised): 36 s on 8 vCPUs (Intel Xeon).", "NumPy and SciPy, dipolar sum over the spin density: 9 s on 8 vCPUs (Intel Xeon).", "r²SCAN single point with force-theorem magnetic anisotropy, continued from the converged state, 2 runs (24 atoms, 162 k-points, spin-polarised): 3.1 min and 8.7 min (1,296-point k-mesh for the non-self-consistent bands) on 8 vCPUs (Intel Xeon).", "Together these used 1.7 vCPU-hours."]}}